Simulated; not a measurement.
{"formula": "NaBaPdH3", "space_group": "P6_3/mmc", "property": "surface energy and band edges", "of": {"face": "(1 0 -1 0)", "termination": "BaPdH, with 2 H at 0.87 Å beneath it as cut"}, "method": {"name": "r²SCAN on a slab, with HSE06 for the band edges that are marked so", "program": "dft", "known_error": "In our tests on ten faces, ionisation energies were on average 0.4 eV off in HSE06 and 0.8 in r²SCAN, and up to 1.1 and 1.7 too low (MgO), and seven faces' affinities 0.3 and 0.4 eV off on average, and up to 0.9 and 1.2; the surface energy is untested."}, "notes": ["The band edges are the crystal's own, and leave out the face's states in the gap.", "The cut breaks 10.9 Ba–H (3.03 Å) and 5.4 Pd–H (1.73 Å) bonds per nm², for the two new faces together.", "The slab is bare and stoichiometric. A learned potential (PET-OMat) chose its cut and starting positions, from which r²SCAN relaxed it, with its middle held. A reconstruction may have been missed.", "The remaining notes are on the crystal's structure and ground state.", "The gap in r²SCAN is typically 20 to 30% too narrow, by our tests."], "structure": {"cell": {"a": 6.066, "c": 6.055}, "sites": [["Na", "2a", 0, 0, 0], ["Ba", "2c", "1/3", "2/3", 0.25], ["Pd", "2d", "1/3", "2/3", 0.75], ["H", "6h", 0.8312, 0.6624, 0.25]], "relaxed_in": "r²SCAN", "starting_structure": "a calculated one from the Materials Project", "slab": {"atoms": 36, "thickness_A": 15.8, "surface_cell": {"a": 6.07, "b": 6.05, "gamma": 90.0}}}, "values": {"surface_energy_J_per_m2": 0.55, "ionisation_energy_eV": 3.16, "electron_affinity_eV": 1.32, "ionisation_energy_hse06_eV": 3.52, "electron_affinity_hse06_eV": 1.18, "gap_at_face_eV": 1.5, "empty_surface_states_below_conduction_bottom_eV": 0.34, "tensile_surface_stress_averaged_over_directions_N_per_m": 0.3, "outer_atoms_move_out_from_slab_middle_A": {"Ba": -0.12, "Pd": -0.54, "H": -0.03}}, "ground_state": {"method": "r²SCAN", "program": "dft", "energy_above_hull_meV_per_atom": 0, "magnetic_order": "none"}, "notes_on_the_results": {"notes": ["Another cut of this face gives 0.46 J/m²."]}, "run_times": {"this_property": ["The learned potential PET-OMat, first guess at the structure, which DFT may not use (12 atoms): 11 s on 4 vCPUs (AMD EPYC).", "The learned potential PET-OMat, screening and relaxations of candidate slabs, 3 runs (at most 128 atoms): from 1.8 min (1 face) to 19 min (12 faces) on 16 vCPUs (AMD EPYC), summing to 25 min.", "r²SCAN relaxation in a fixed cell, 8 runs (cell with vacuum): from 10 s (24 atoms, 9 k-points, 5 steps) to 3.3 min (120 atoms, 4 k-points, 10 steps) on 16 vCPUs, summing to 7.5 min.", "r²SCAN single point, 10 runs: from 22 s (72 atoms, 2 k-points, cell with vacuum) to 5.2 min (60 atoms, 81 k-points, cell with vacuum) on 16 vCPUs (Intel Xeon), summing to 12 min.", "r²SCAN single point, 10 runs: from 8 s (12 atoms, 80 k-points) to 31 s (36 atoms, 16 k-points, cell with vacuum) on 4 vCPUs (Intel Xeon), summing to 2.6 min.", "r²SCAN single point with band energies, 4 runs (cell with vacuum): from 32 s (72 atoms, 8 k-points, bands at 14 k-points) to 3.8 min (120 atoms, 6 k-points, bands at 17 k-points) on 16 vCPUs, summing to 5.9 min.", "r²SCAN single point with band energies (12 atoms, 4×4×4 k-mesh, bands at 1 k-point): 4 s on 4 vCPUs (Intel Xeon).", "HSE06 single point with band energies (12 atoms, 4×4×4 k-mesh, bands at 4 k-points): 17 s on 16 vCPUs (Intel Xeon).", "HSE06 single point, 4 runs (cell with vacuum): from 10 s (24 atoms, 4 k-points) to 76 s (72 atoms, 2 k-points) on 16 vCPUs, summing to 3.1 min.", "Together these used 15 vCPU-hours.", "These runs were for 5 cuts of its faces together."]}}